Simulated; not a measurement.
{"formula": "Zn2InPN4", "space_group": "Pmn2_1", "property": "core-level binding energy in X-ray photoemission", "of": {"line": "Zn 2p3/2"}, "method": {"name": "HSE06 without the valence electrons' spin–orbit coupling, with a core electron taken out of one atom in a supercell of 64 atoms, and the valence electrons relaxed (ΔSCF)", "program": "dft", "known_error": "In our tests without moments, this calculation in HSE06 put 15 measured lines of elements past Ti too low by 0.4 to 2.8 eV, so only differences between one element's crystals should be set against measurements."}, "notes": ["The hole leaves the supercell charged. The DFT code adds 0.42 eV for its periodic images, with the electrons' permittivity of 5.2 to 5.5 that it gives in r²SCAN.", "Counted from the valence band's top, an energy tells as much of that top as of the atom's charge, and a spectrum that is counted from the Fermi level would lie higher.", "The energies are the calculation's own, with no measured line to set their scale. In the supercell, the DFT code's search for a lower state of the electrons was off. Satellites, vibrations and surfaces are left out.", "The remaining notes are on the crystal's structure and ground state.", "The gap in r²SCAN is typically 20 to 30% too narrow, by our tests."], "values": {"binding_energy_from_the_valence_band_top_eV": 1017.15, "counted_from": "the valence band's top"}, "structure": {"cell": {"a": 6.389, "b": 5.513, "c": 5.226}, "sites": [["Zn", "4b", 0.2477, 0.1694, 0], ["In", "2a", 0, 0.3476, 0.4986], ["P", "2a", 0, 0.6806, 0.0015], ["N", "2a", 0, 0.3912, 0.9101], ["N", "2a", 0, 0.6958, 0.3169], ["N", "4b", 0.2095, 0.8222, 0.8866]], "relaxed_in": "r²SCAN", "starting_structure": "a calculated one from the Alexandria database"}, "ground_state": {"method": "r²SCAN", "program": "dft", "energy_above_hull_meV_per_atom": 0, "magnetic_order": "none"}, "notes_on_the_results": {"notes": ["The same calculation in plain r²SCAN gives 1023.08 eV. Part of that difference is the core's own, and alike in all of the element's crystals."]}, "run_times": {"this_property": ["HSE06 single point (16 atoms, 64 k-points): 31 s on 16 vCPUs (AMD EPYC).", "r²SCAN DFPT permittivity and Born charges with their ground state (16 atoms, 96 k-points, further k-points of its own for the field's response): 20 s on 16 vCPUs (AMD EPYC).", "pydefect, image-charge correction: 2 s on 4 vCPUs (Intel Xeon).", "HSE06 ΔSCF core-level binding energy from a ground state and a spin-polarised core-hole run (64 atoms, 16 k-points): 42 min on 32 vCPUs (AMD EPYC).", "r²SCAN single point (16 atoms, 64 k-points): 10 s on 4 vCPUs (AMD EPYC).", "r²SCAN ΔSCF core-level binding energy from a ground state and a spin-polarised core-hole run (64 atoms, 16 k-points): 1.8 min on 16 vCPUs (AMD EPYC).", "Together these used 23 vCPU-hours."]}}